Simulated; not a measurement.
{"material": "TiRe on AlGaAs₂(001)", "family": "metallic compounds on III–V and II–VI semiconductors", "design": {"semiconductor": "AlGaAs2", "face": "(001)", "contact": "TiRe"}, "name": "TiRe on AlGaAs₂(001)", "semiconductor": "AlGaAs2", "semiconductor_face": "(001)", "contact": "TiRe", "contact_structure": "relaxed from COD 1523516", "contact_space_group": "Pm-3m", "spin": "none, so any magnetic order is left out", "terminating_element": null, "segregated_element": null, "method": "Periodic cells of alternating semiconductor and contact, each with two interfaces and its own orientation of the contact, which takes the strain. The learned potential PET-MAD chose each cell's endings and arrangement. Our DFT code then relaxed all but the semiconductor's middle in r²SCAN (PAW, 480 eV). A barrier joins r²SCAN's Fermi level to the bulk's HSE06 band edges through the electrostatic potential in that middle, with spin–orbit coupling in the valence edge. It and the interface energy are means of the cell's two interfaces. The interface energy is against the bulk semiconductor and the strained contact, whose strain energy is the learned potential's, at the chemical potentials given, which are in the middle of any range that is left free, and against the pure element for any added atoms. That with no reservoir has each cell at the potentials that favour it least, of those that the two crystals allow with the difference between the two mixed elements held as given. A relaxation has settled once its forces are under 0.12 eV/Å and the next step promises under 0.03 eV, or once they are under 0.35 eV/Å and two steps have gained under 0.03 eV.", "check_against_measurements": {"summary": "This method failed its comparison with measurements on such contacts. Against 47 published barriers of cleanly laid contacts on III–V crystals, nearly all pure metals and two on an antimony-covered face, it was 0.30 eV off (root mean square), and 0.19 eV too low on average. The difference between two contacts on one crystal was 0.22 eV off, which is worse than the 0.17 eV of predicting none, though the difference between two semiconductors under one metal did beat that. These compounds, the ordered alloys and interface energies are unchecked. So these values are this method's, and aren't known to be a real contact's.", "properties": {}}, "notes": ["arsenic's chemical potential is against its layers as r²SCAN relaxed them, which lie much further apart than in grey arsenic", "every interface is clean and at 0 K; the search lets the outer 3 to 4 Å of each crystal mix, which for a reactive metal can take up most or all of the contact, as that may be only 11 Å thick", "the search is short and can miss the lowest arrangement, and the barriers have no image lowering or band bending", "the k-mesh is shifted to leave out the zone's centre, so states at a band's very edge aren't sampled; a negative barrier means that the Fermi level lies in the band, and its size is rough", "VASP supplied the band edges' small steps from the k-mesh to the true extrema, and the spin–orbit shift", "the two mixed elements' chemical potentials differ as the energies of formation of AlAs and GaAs do, or as nearly as the contact allows", "AlGaAs₂ is an ordered crystal, which stands for the alloy with equal parts", "a parent compound's calculated gap is 0.2 to 0.4 eV too narrow, so this crystal's is probably narrower than the real alloy's"], "caution": "Some of these results are doubtful; see the notes after them.", "electron_barrier_eV": 1.0, "hole_barrier_eV": 0.74, "hse06_band_gap_eV": 1.74, "interface_energy_J_per_m2": 0.25, "interface_energy_with_no_reservoir_J_per_m2": 0.86, "values_are": "means over the cells", "cells_without_a_result": 0, "barrier_standard_error_eV": 0.29, "barrier_standard_error_is": "from the difference between a cell's two interfaces", "chemical_potentials_against_the_elements_eV": {"Al": -0.79, "Ga": -0.45, "As": -0.45, "Ti": -0.44, "Re": -0.44}, "cells": [{"contact_face": "(100)", "contact_strains_percent": [2.3, 2.3], "area_angstrom2": 80.6, "formula": "Al17As41Ga20Re32Ti42", "electron_barrier_eV": 1.0, "hole_barrier_eV": 0.74, "interface_energy_J_per_m2": 0.25, "rough_electron_barriers_at_the_semiconductors_upper_and_lower_faces_from_the_field_in_its_middle_eV": [1.29, 0.71], "depth_of_the_deepest_atom_whose_bonding_differs_from_the_bulks_angstrom": 5.6, "k_mesh": [4, 4, 1], "largest_force_eV_per_angstrom": 0.033, "relaxation_settled": true, "thickest_mixed_layer_angstrom": 1.5, "contact_atoms": 74, "contact_atoms_over_3.6_angstrom_from_the_semiconductors": 42, "structure_from_the_learned_potential": {"lattice_angstrom": [[4.015, 8.029, 0.0], [-8.029, 4.015, 0.0], [3.214, -0.62, 35.666]], "species": ["Ti", "Ti", "Ti", "Ti", "Ti", "Ti", "Ti", "Ti", "Re", "Re", "Re", "Re", "Re", "Re", "Re", "Re", "Ti", "Ti", "Ti", "Ti", "Ti", "Ti", "Ti", "Ti", "As", "As", "As", "As", "As", "Al", "Al", "Ti", "Ga", "Ga", "Ga", "Ga", "Ga", "As", "As", "As", "As", "As", "Al", "Al", "Al", "Al", "Al", "As", "As", "As", "As", "As", "Ga", "Ga", "Ga", "Ga", "Ga", "As", "As", "As", "As", "As", "Al", "Al", "Al", "Al", "Al", "As", "As", "As", "As", "As", "Ga", "Ga", "Ga", "Ga", "Ga", "As", "As", "As", "As", "As", "Al", "Al", "Al", "Al", "Al", "As", "As", "As", "As", "As", "Ga", "Ga", "Ga", "Ga", "Ti", "Ga", "As", "As", "As", "As", "As", "As", "Ti", "Ti", "Ti", "Ti", "Ti", "Ti", "Ti", "Ti", "Re", "Re", "Re", "Re", "Re", "Re", "Re", "Re", "Ti", "Ti", "Ti", "Ti", "Ti", "Ti", "Ti", "Ti", "Re", "Re", "Re", "Re", "Re", "Re", "Re", "Re", "Ti", "Ti", "Ti", "Ti", "Ti", "Ti", "Ti", "Ti", "Re", "Re", "Re", "Re", "Re", "Re", "Re", "Re"], "cartesian_positions_angstrom": [[-1.427, 1.758, -13.507], [1.591, 2.772, -13.471], [-5.441, 3.783, -13.453], [3.594, 6.773, -13.443], [-0.435, 8.772, -13.432], [-3.418, 7.784, -13.424], [-2.43, 4.79, -13.42], [0.569, 5.772, -13.39], [-3.46, 2.767, -11.925], [2.601, 4.79, -11.886], [1.552, 7.743, -11.891], [-0.45, 3.785, -11.878], [0.58, 0.742, -11.872], [-2.408, 9.798, -11.866], [-4.401, 5.801, -11.827], [-1.418, 6.765, -11.818], [-1.496, 1.711, -10.64], [1.591, 2.794, -10.556], [-5.378, 3.832, -10.461], [3.61, 6.765, -10.424], [-0.418, 8.821, -10.374], [-3.392, 7.821, -10.387], [-2.496, 4.661, -10.358], [0.554, 5.706, -10.184], [-5.409, 8.701, -9.172], [-1.501, 6.728, -9.129], [1.652, 7.856, -9.181], [-0.498, 3.4, -9.11], [-2.376, 10.01, -9.101], [-4.646, 5.807, -8.792], [0.623, 0.958, -8.961], [-2.03, 1.806, -7.566], [-4.021, 3.63, -7.5], [-0.555, 8.901, -7.377], [-4.187, 7.504, -6.996], [-0.013, 4.862, -7.084], [0.081, 0.409, -6.59], [-5.816, 3.984, -5.666], [1.894, 4.022, -5.661], [1.896, 8.034, -5.66], [-2.055, 4.011, -5.81], [-2.142, 8.057, -5.706], [-2.007, 10.037, -4.256], [-6.022, 6.022, -4.256], [2.007, 6.022, -4.256], [-2.007, 2.007, -4.256], [-2.007, 6.022, -4.256], [0.0, 10.037, -2.844], [-4.015, 6.022, -2.844], [-4.015, 10.037, -2.844], [0.0, 2.007, -2.844], [0.0, 6.022, -2.844], [-4.015, 4.015, -1.422], [-4.015, 8.029, -1.422], [0.0, 0.0, -1.422], [0.0, 4.015, -1.422], [0.0, 8.029, -1.422], [-6.022, 4.015, 0.0], [2.007, 4.015, 0.0], [2.007, 8.029, 0.0], [-2.007, 4.015, 0.0], [-2.007, 8.029, 0.0], [-2.007, 10.037, 1.411], [-6.022, 6.022, 1.411], [2.007, 6.022, 1.411], [-2.007, 2.007, 1.411], [-2.007, 6.022, 1.411], [0.0, 10.037, 2.822], [-4.015, 6.022, 2.822], [-4.015, 10.037, 2.822], [0.0, 2.007, 2.822], [0.0, 6.022, 2.822], [-4.015, 4.015, 4.245], [-4.015, 8.029, 4.245], [0.0, 0.0, 4.245], [0.0, 4.015, 4.245], [0.0, 8.029, 4.245], [-6.044, 4.049, 5.697], [1.98, 4.061, 5.674], [2.019, 8.023, 5.683], [-1.98, 3.991, 5.685], [-1.996, 7.958, 5.611], [-2.04, 9.959, 6.959], [-1.828, 6.002, 7.093], [-1.923, 1.985, 7.11], [-6.066, 6.107, 7.122], [1.885, 6.051, 7.149], [-3.921, 6.025, 8.343], [-0.025, 10.009, 8.351], [-4.029, 9.902, 8.413], [-0.013, 2.144, 8.702], [0.002, 5.884, 8.724], [-7.186, 3.923, 9.358], [-4.743, 4.019, 9.411], [-0.16, 8.074, 9.807], [-4.084, 7.913, 9.85], [-0.295, 2.082, 11.319], [-5.671, 7.181, 11.529], [-2.152, 8.204, 11.61], [1.114, 9.241, 11.721], [-1.144, 4.908, 11.799], [-3.351, 11.525, 11.828], [-4.293, 4.328, 11.863], [1.793, 6.022, 11.932], [-1.234, 10.245, 12.998], [-0.196, 7.115, 13.004], [-4.19, 9.199, 13.059], [-3.175, 6.211, 13.059], [-2.277, 3.162, 13.195], [-6.275, 5.275, 13.253], [2.753, 8.141, 13.267], [0.736, 4.106, 13.284], [-2.2, 8.194, 14.5], [0.735, 9.165, 14.566], [-5.187, 7.21, 14.579], [-1.249, 5.178, 14.606], [-3.216, 11.183, 14.604], [-4.249, 4.179, 14.601], [1.786, 6.15, 14.638], [-0.264, 2.146, 14.65], [-1.232, 10.177, 16.117], [-0.237, 7.181, 16.127], [-3.227, 6.187, 16.129], [-4.217, 9.175, 16.14], [-2.253, 3.157, 16.177], [-6.235, 5.175, 16.188], [2.776, 8.169, 16.2], [0.783, 4.167, 16.208], [-2.226, 8.178, 17.653], [-1.233, 5.175, 17.66], [1.784, 6.169, 17.668], [-5.225, 7.177, 17.669], [-4.238, 4.16, 17.658], [0.764, 9.175, 17.664], [-0.226, 2.153, 17.692], [-3.227, 11.176, 17.666], [-3.228, 6.172, 19.179], [-2.238, 3.158, 19.194], [0.784, 4.168, 19.208], [-6.236, 5.157, 19.184], [-1.229, 10.173, 19.184], [-0.227, 7.174, 19.191], [2.784, 8.165, 19.203], [-4.231, 9.175, 19.202], [-2.227, 8.171, 20.732], [-1.22, 5.167, 20.723], [1.787, 6.16, 20.735], [-5.236, 7.176, 20.721], [-4.231, 4.152, 20.716], [0.782, 9.17, 20.727], [-0.225, 2.151, 20.702], [-3.237, 11.167, 20.723]]}, "structure_relaxed_in_r2scan": {"lattice_angstrom": [[4.015, 8.029, 0.0], [-8.029, 4.015, 0.0], [3.192, -0.595, 35.718]], "species": ["Ti", "Ti", "Ti", "Ti", "Ti", "Ti", "Ti", "Ti", "Re", "Re", "Re", "Re", "Re", "Re", "Re", "Re", "Ti", "Ti", "Ti", "Ti", "Ti", "Ti", "Ti", "Ti", "As", "As", "As", "As", "As", "Al", "Al", "Ti", "Ga", "Ga", "Ga", "Ga", "Ga", "As", "As", "As", "As", "As", "Al", "Al", "Al", "Al", "Al", "As", "As", "As", "As", "As", "Ga", "Ga", "Ga", "Ga", "Ga", "As", "As", "As", "As", "As", "Al", "Al", "Al", "Al", "Al", "As", "As", "As", "As", "As", "Ga", "Ga", "Ga", "Ga", "Ga", "As", "As", "As", "As", "As", "Al", "Al", "Al", "Al", "Al", "As", "As", "As", "As", "As", "Ga", "Ga", "Ga", "Ga", "Ti", "Ga", "As", "As", "As", "As", "As", "As", "Ti", "Ti", "Ti", "Ti", "Ti", "Ti", "Ti", "Ti", "Re", "Re", "Re", "Re", "Re", "Re", "Re", "Re", "Ti", "Ti", "Ti", "Ti", "Ti", "Ti", "Ti", "Ti", "Re", "Re", "Re", "Re", "Re", "Re", "Re", "Re", "Ti", "Ti", "Ti", "Ti", "Ti", "Ti", "Ti", "Ti", "Re", "Re", "Re", "Re", "Re", "Re", "Re", "Re"], "cartesian_positions_angstrom": [[-1.397, 1.736, -13.547], [1.616, 2.76, -13.514], [-5.415, 3.773, -13.475], [3.62, 6.757, -13.491], [-0.41, 8.756, -13.47], [-3.393, 7.772, -13.482], [-2.402, 4.773, -13.457], [0.592, 5.76, -13.442], [-3.436, 2.742, -11.955], [2.619, 4.774, -11.941], [1.58, 7.723, -11.944], [-0.427, 3.774, -11.92], [0.61, 0.718, -11.908], [-2.387, 9.79, -11.909], [-4.378, 5.771, -11.878], [-1.391, 6.757, -11.882], [-1.479, 1.698, -10.703], [1.599, 2.767, -10.614], [-5.329, 3.816, -10.47], [3.632, 6.74, -10.489], [-0.394, 8.789, -10.438], [-3.369, 7.809, -10.513], [-2.47, 4.622, -10.419], [0.563, 5.695, -10.28], [-5.39, 8.655, -9.212], [-1.514, 6.693, -9.169], [1.673, 7.813, -9.235], [-0.504, 3.383, -9.097], [-2.37, 10.001, -9.118], [-4.588, 5.876, -8.823], [0.644, 0.942, -8.993], [-2.154, 1.798, -7.694], [-4.042, 3.741, -7.383], [-0.619, 8.951, -7.451], [-4.176, 7.408, -6.894], [-0.041, 4.877, -7.069], [0.044, 0.413, -6.643], [-5.867, 3.981, -5.648], [1.88, 4.013, -5.649], [1.873, 8.059, -5.689], [-2.063, 4.01, -5.762], [-2.114, 8.049, -5.712], [-2.007, 10.037, -4.256], [-6.022, 6.022, -4.256], [2.007, 6.022, -4.256], [-2.007, 2.007, -4.256], [-2.007, 6.022, -4.256], [0.0, 10.037, -2.844], [-4.015, 6.022, -2.844], [-4.015, 10.037, -2.844], [0.0, 2.007, -2.844], [0.0, 6.022, -2.844], [-4.015, 4.015, -1.422], [-4.015, 8.029, -1.422], [0.0, 0.0, -1.422], [0.0, 4.015, -1.422], [0.0, 8.029, -1.422], [-6.022, 4.015, 0.0], [2.007, 4.015, 0.0], [2.007, 8.029, 0.0], [-2.007, 4.015, 0.0], [-2.007, 8.029, 0.0], [-2.007, 10.037, 1.411], [-6.022, 6.022, 1.411], [2.007, 6.022, 1.411], [-2.007, 2.007, 1.411], [-2.007, 6.022, 1.411], [0.0, 10.037, 2.822], [-4.015, 6.022, 2.822], [-4.015, 10.037, 2.822], [0.0, 2.007, 2.822], [0.0, 6.022, 2.822], [-4.015, 4.015, 4.245], [-4.015, 8.029, 4.245], [0.0, 0.0, 4.245], [0.0, 4.015, 4.245], [0.0, 8.029, 4.245], [-6.042, 4.056, 5.686], [1.977, 4.069, 5.67], [2.021, 8.035, 5.671], [-1.98, 3.996, 5.679], [-1.995, 7.961, 5.607], [-2.048, 9.965, 6.953], [-1.813, 6.007, 7.091], [-1.917, 1.989, 7.115], [-6.064, 6.11, 7.125], [1.878, 6.07, 7.141], [-3.907, 6.048, 8.331], [-0.025, 10.024, 8.339], [-4.041, 9.917, 8.399], [-0.011, 2.158, 8.706], [0.011, 5.88, 8.736], [-7.187, 3.933, 9.352], [-4.734, 4.044, 9.395], [-0.168, 8.084, 9.781], [-4.107, 7.931, 9.857], [-0.326, 2.056, 11.34], [-5.637, 7.157, 11.55], [-2.147, 8.201, 11.595], [1.126, 9.23, 11.695], [-1.155, 4.902, 11.776], [-3.344, 11.49, 11.796], [-4.307, 4.308, 11.844], [1.785, 5.997, 11.905], [-1.236, 10.228, 13.005], [-0.198, 7.097, 13.038], [-4.195, 9.182, 13.08], [-3.186, 6.192, 13.066], [-2.285, 3.144, 13.212], [-6.275, 5.237, 13.251], [2.764, 8.118, 13.265], [0.739, 4.083, 13.283], [-2.206, 8.179, 14.492], [0.741, 9.154, 14.548], [-5.203, 7.187, 14.564], [-1.246, 5.171, 14.582], [-3.218, 11.163, 14.595], [-4.25, 4.166, 14.592], [1.778, 6.135, 14.618], [-0.264, 2.134, 14.621], [-1.231, 10.166, 16.1], [-0.236, 7.167, 16.113], [-3.229, 6.184, 16.115], [-4.22, 9.161, 16.126], [-2.259, 3.154, 16.167], [-6.238, 5.168, 16.174], [2.767, 8.159, 16.176], [0.779, 4.156, 16.19], [-2.231, 8.177, 17.63], [-1.237, 5.164, 17.653], [1.784, 6.168, 17.662], [-5.235, 7.174, 17.66], [-4.241, 4.158, 17.649], [0.763, 9.172, 17.644], [-0.23, 2.15, 17.673], [-3.238, 11.177, 17.654], [-3.231, 6.18, 19.174], [-2.242, 3.162, 19.2], [0.781, 4.171, 19.208], [-6.242, 5.159, 19.18], [-1.232, 10.169, 19.177], [-0.232, 7.177, 19.177], [2.774, 8.167, 19.196], [-4.236, 9.174, 19.196], [-2.23, 8.175, 20.718], [-1.222, 5.177, 20.726], [1.78, 6.167, 20.731], [-5.242, 7.176, 20.73], [-4.233, 4.161, 20.713], [0.788, 9.182, 20.726], [-0.225, 2.154, 20.707], [-3.234, 11.184, 20.723]]}}], "notes_on_the_results": {"notes": ["in cell 1 the two interfaces together are rich in the semiconductor's anions, as the search could choose among a face's endings and add atoms; a real contact with fewer to draw on could have another barrier", "in its cell the two crystals have mixed, so the interface isn't abrupt: the barrier there is that of the mixed layer found, and not of the contact's own crystal and face, and the interface energy includes the heat of that reaction, as far as this thin cell and short search let it go", "the search could add or remove atoms at the chemical potentials given, as if from a reservoir, and the interface energy includes what that gained; had the two crystals been their only source, with pure elements left over or the alloy's proportions shifted, the same cells would give 0.86 J/m², or less if those elements reacted in turn", "along (001) this ordered alloy is a stack of pure planes, and the search tried only three of each face's four endings, so which parent compound's layer meets the contact, and a surplus of up to a plane, may come from that limit or from only a slight preference"]}, "run_times": ["structure search with the learned potential PET-MAD, 5 runs (116 to 186 atoms): 549 to 1,095 s each on 16 vCPUs (AMD EPYC, Intel Xeon).", "r²SCAN relaxation in our DFT code (152 atoms): 344 s on 16 vCPUs (Intel Xeon).", "r²SCAN single point in our DFT code (152 atoms): 322 s on 60 vCPUs (AMD EPYC)."]}